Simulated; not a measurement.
{"subject": "Diffusion of W along the coincidence interface of Mo(110) with N-terminated TiN(111)", "series": ["Solutes and the host's own atoms diffusing along the coincidence interface of Mo(110) with N-terminated TiN(111), in which the moving element changes", "Diffusion of W along interfaces of Mo (bcc), in which the liner or cap changes"], "method": "Plane-wave PAW r²SCAN, at a cutoff of 510 eV, with no spin–orbit coupling, zero-point energy, tunnelling or entropy. The periodic cell has 174 sites and one defect, 7.7 Å from its images. Its size is fixed, as are the atoms at its second interface, 12.5 Å away through the Mo and 8.9 Å on the other side. The perfect crystal's cell has 128 sites, and meshes that are about as dense. A learned potential proposed the defect's forms and the hops between them, some of several atoms at once, from 4.5 Å into the Mo, where heights are negative, to 1.0 Å beyond the interface. The guest wasn't tried on the sites of the TiN or inside that, where it may lie lower. An optimiser of ours then relaxed on r²SCAN's forces the forms that might be lowest, and the forms and saddles of the lowest routes, aiming at 0.03 eV/Å, on 4 k-points and with a Gaussian smearing of 0.25 eV. Those runs had no spin. It passed by those of the host's hops that the potential, corrected by the case's DFT results, put about 0.3 eV or more under their route's top. Hops in which atoms pass from site to site in a ring round the cell were left out. Each relaxed hop was traced from end to end, in steps that move no atom by more than about 1 Å, so a short one may have no points but its ends and its top. No frequencies were calculated. Each energy is a single point on 27 k-points, with a search for lower electronic states, extrapolated from a smearing of 0.15 eV. There the program solves a few k-points and interpolates to the rest, and the search's trials take a coarser mesh. The other methods are such single points on r²SCAN's deciding structures, on 27 k-points, scaled to their own volume of Mo: PBEsol (480 eV, lengths × 0.9932) and RPBE (480 eV, lengths × 1.008). Lengths, charges and moments are r²SCAN's. A route is a chain of hops that carries W on without end, at least partly along the named direction, and its migration barrier is its highest point over that defect's lowest form. A guest and its vacancy or extra atom travel together, within about half the cell's width, so routes on which they part are left out. Each activation energy counts from the lowest state in its own cell, so where the interface binds the mover it can have a higher one than the crystal and still carry more. An activation energy adds the cost of forming that defect from the lowest state of W in the same cell, with the host's atoms taken from or given to the perfect crystal.", "known_errors": "In random cases without a gap, a second search, twice as hard and on another potential, changed the easiest direction's value by 0.03 eV on average (2% of the mean value), and by over 0.1 eV in 4 of 32, and the other direction's by 0.02 eV on average (1% of the mean value), and by over 0.1 eV in 3 of 32. In tests, mostly of metals' grain boundaries, a new search in a cell of about twice the area changed the easiest direction's value by 0.15 eV on average (8% of the mean value), and by over 0.1 eV in 7 of 12, and the other direction's by 0.13 eV on average (6% of the mean value), and by over 0.1 eV in 3 of 11. One ordered boundary or interface at 0 K isn't a real one, which is more disordered and has many routes.", "lab_check": "This sort missed its lab check, of activation energies along wires' interfaces. Differences between liners or caps were off by 0.39 eV, or 128% of their measured size. Real liners and caps are often amorphous, and ours are crystals.", "clean_interface": {"method": "r²SCAN", "surface_cells_of_wire_and_partner": [14, 13], "angle_between_their_shortest_lattice_vectors_deg": 0.8, "wire_strain_percent": 0, "partner_principal_strains_percent": [0.2, -2.7], "wire_thickness_A": 12.5, "partner_thickness_A": 8.9, "wire_atoms_in_a_full_layer": 14, "wire_atoms_added_at_the_interface": -1, "wires_outer_layers": [{"atoms": 13, "spacing_from_the_partners_first_layer_A": 1.27}], "pairs_across_the_interface": {"Mo-N": {"shortest_A": 2.07, "within_2.7_A": {"pairs_per_nm2": 39.7, "mean_A": 2.13}}, "Mo-Ti": {"shortest_A": 2.92, "within_3.77_A": {"pairs_per_nm2": 39.7, "mean_A": 3.05}}}, "work_of_parting_one_layer_within_the_wire_J_m2": 5.84, "found_by": "learned potentials' searches over translations and the number of the wire's atoms, with the lowest forms relaxed in r²SCAN. The orientation and termination were chosen, and the interface was kept sharp."}, "in_the_perfect_crystal": [{"defect": "W on a site", "searched": {"PET-MAD": {"starts": 5, "forms": 1}, "r²SCAN": {"forms": 1}}, "forms": [{"form": "A", "W": {"neighbours_A": {"Mo": [2.73, 2.73, 2.73, 2.73, 2.73, 2.73, 2.73, 2.73, 3.15, 3.15, 3.15, 3.15, 3.15, 3.15]}, "next_atom_beyond_those_A": 4.46, "Voronoi_volume_A3": 15.7, "from_the_nearest_Mo_site_A": 0.0, "Bader_charge_e": -0.17}, "over_the_lowest_form_eV": {"r²SCAN": 0.0}}], "lowest_form_over_the_lowest_state_of_W_here_eV": {"r²SCAN": 0.0, "PBEsol": 0.0, "RPBE": 0.0}}, {"defect": "W in place of Mo, with one Mo vacancy", "searched": {"PET-MAD": {"starts": 25, "forms": 6, "paths": 16}, "r²SCAN": {"forms": 6, "paths": 1}}, "forms": [{"form": "A", "W": {"neighbours_A": {"Mo": [2.71, 2.71, 2.71, 2.71, 2.75, 2.75, 2.75, 2.75, 3.14, 3.14, 3.14, 3.14, 3.18]}, "next_atom_beyond_those_A": 4.41, "Voronoi_volume_A3": 15.9, "from_the_nearest_Mo_site_A": 0.03, "Bader_charge_e": -0.24}, "emptiest_Mo_site_before_it_was_emptied": {"neighbours_A": {"Mo": [2.73, 2.73, 2.73, 2.73, 2.73, 2.73, 2.73, 2.73, 3.15, 3.15, 3.15, 3.15, 3.15, 3.15]}, "next_atom_beyond_those_A": 4.46, "Voronoi_volume_A3": 15.6}, "nearest_atom_to_that_site_now_A": 2.71, "W_to_that_A": 3.12, "over_the_lowest_form_eV": {"r²SCAN": 0.0}}, {"form": "B", "W": {"neighbours_A": {"Mo": [2.7, 2.71, 2.71, 2.73, 2.73, 2.73, 2.74, 3.12, 3.12, 3.12, 3.16, 3.16, 3.16]}, "next_atom_beyond_those_A": 4.43, "Voronoi_volume_A3": 17.1, "from_the_nearest_Mo_site_A": 0.02, "Bader_charge_e": -0.12}, "emptiest_Mo_site_before_it_was_emptied": {"neighbours_A": {"Mo": [2.73, 2.73, 2.73, 2.73, 2.73, 2.73, 2.73, 2.73, 3.15, 3.15, 3.15, 3.15, 3.15, 3.15]}, "next_atom_beyond_those_A": 4.46, "Voronoi_volume_A3": 15.6}, "nearest_atom_to_that_site_now_A": 2.7, "W_to_that_A": 2.71, "over_the_lowest_form_eV": {"r²SCAN": 0.05}}], "lowest_form_over_the_lowest_state_of_W_here_eV": {"r²SCAN": 3.06, "PBEsol": 2.98, "RPBE": 2.76}, "main_hops": [{"hop": 1, "between_forms": ["B", "B"], "atoms_that_move_A": [["W", 2.69]], "W_at_the_top": {"neighbours_A": {"Mo": [2.67, 2.67, 2.67, 2.67, 2.67, 2.67]}, "next_atom_beyond_those_A": 3.37, "Voronoi_volume_A3": 19.4, "Bader_charge_e": -0.01}, "top_over_its_two_ends_eV": {"r²SCAN": [1.6, 1.6]}, "top_over_the_lowest_form_eV": {"r²SCAN": 1.65}}], "lowest_route_in_any_direction": {"hops_in_a_repeat": 5, "repeat_A": 2.74, "highest_hop": 1, "migration_barrier_eV": {"r²SCAN": 1.65, "PBEsol": 1.5, "RPBE": 1.46}}}, {"defect": "W as an interstitial, or on a site beside an interstitial Mo atom", "not_calculated": "The learned potential put this defect's forms, and any routes that it found, over 1 eV above another's."}], "at_the_interface": [{"defect": "W on a site", "searched": {"PET-MAD": {"starts": 43, "forms": 27}, "r²SCAN": {"forms": 15}}, "forms": [{"form": "A", "W": {"height_A": -2.92, "neighbours_A": {"Mo": [2.67, 2.72, 2.72, 2.74, 2.76, 2.76, 2.76, 2.76]}, "next_atom_beyond_those_A": 3.09, "Voronoi_volume_A3": 15.9, "from_the_nearest_Mo_site_A": 0.01, "Bader_charge_e": -0.18}, "over_the_lowest_form_eV": {"r²SCAN": 0.0}}], "lowest_form_over_the_lowest_state_of_W_here_eV": {"r²SCAN": 0.0, "PBEsol": 0.0, "RPBE": 0.0}}, {"defect": "W in place of Mo, with one Mo vacancy", "searched": {"PET-MAD": {"starts": 292, "forms": 272, "paths": 561}, "r²SCAN": {"forms": 41, "paths": 18, "further_tops_looked_at": 14}}, "forms": [{"form": "A", "W": {"height_A": -2.96, "neighbours_A": {"Mo": [2.63, 2.7, 2.71, 2.71, 2.74, 2.75, 2.76, 2.99, 3.09, 3.15, 3.19, 3.22, 3.29]}, "next_atom_beyond_those_A": 3.77, "Voronoi_volume_A3": 16.2, "from_the_nearest_Mo_site_A": 0.03, "Bader_charge_e": -0.21}, "emptiest_Mo_site_before_it_was_emptied": {"height_A": -0.62, "neighbours_A": {"N": [2.08, 2.08, 2.2]}, "next_atom_beyond_those_A": 2.63, "Voronoi_volume_A3": 13.6}, "nearest_atom_to_that_site_now_A": 2.09, "W_to_that_A": 3.68, "over_the_lowest_form_eV": {"r²SCAN": 0.0}}, {"form": "B", "W": {"height_A": -2.96, "neighbours_A": {"Mo": [2.66, 2.7, 2.71, 2.72, 2.74, 2.74, 2.75, 2.93, 3.1, 3.14, 3.2, 3.2]}, "next_atom_beyond_those_A": 3.42, "Voronoi_volume_A3": 16.3, "from_the_nearest_Mo_site_A": 0.08, "Bader_charge_e": -0.21}, "emptiest_Mo_site_before_it_was_emptied": {"height_A": -0.63, "neighbours_A": {"N": [2.08, 2.1, 2.19]}, "next_atom_beyond_those_A": 2.65, "Voronoi_volume_A3": 13.5}, "nearest_atom_to_that_site_now_A": 2.07, "W_to_that_A": 3.49, "over_the_lowest_form_eV": {"r²SCAN": 0.05}}, {"form": "C", "W": {"height_A": -2.89, "neighbours_A": {"Mo": [2.7, 2.7, 2.71, 2.72, 2.74, 2.75, 2.8]}, "next_atom_beyond_those_A": 3.14, "Voronoi_volume_A3": 17.6, "from_the_nearest_Mo_site_A": 0.06, "Bader_charge_e": -0.13}, "emptiest_Mo_site_before_it_was_emptied": {"height_A": -0.62, "neighbours_A": {"N": [2.08, 2.08, 2.2]}, "next_atom_beyond_those_A": 2.63, "Voronoi_volume_A3": 13.6}, "nearest_atom_to_that_site_now_A": 2.09, "W_to_that_A": 2.8, "over_the_lowest_form_eV": {"r²SCAN": 0.06}}, {"form": "D", "W": {"height_A": -0.6, "neighbours_A": {"N": [2.05, 2.08, 2.16]}, "next_atom_beyond_those_A": 2.67, "Voronoi_volume_A3": 13.9, "from_the_nearest_Mo_site_A": 0.02, "Bader_charge_e": 0.9}, "emptiest_Mo_site_before_it_was_emptied": {"height_A": -0.62, "neighbours_A": {"N": [2.08, 2.08, 2.2]}, "next_atom_beyond_those_A": 2.63, "Voronoi_volume_A3": 13.6}, "nearest_atom_to_that_site_now_A": 2.09, "W_to_that_A": 2.88, "over_the_lowest_form_eV": {"r²SCAN": 0.22}}, {"form": "E", "W": {"height_A": -0.61, "neighbours_A": {"N": [2.07, 2.08, 2.13]}, "next_atom_beyond_those_A": 2.65, "Voronoi_volume_A3": 13.8, "from_the_nearest_Mo_site_A": 0.06, "Bader_charge_e": 0.89}, "emptiest_Mo_site_before_it_was_emptied": {"height_A": -0.62, "neighbours_A": {"N": [2.08, 2.11, 2.17]}, "next_atom_beyond_those_A": 2.68, "Voronoi_volume_A3": 13.5}, "nearest_atom_to_that_site_now_A": 2.04, "W_to_that_A": 2.82, "over_the_lowest_form_eV": {"r²SCAN": 0.4}}, {"form": "F", "W": {"height_A": -0.74, "neighbours_A": {"N": [2.12, 2.15, 2.15]}, "next_atom_beyond_those_A": 2.65, "Voronoi_volume_A3": 15.6, "from_the_nearest_Mo_site_A": 0.13, "Bader_charge_e": 0.81}, "emptiest_Mo_site_before_it_was_emptied": {"height_A": -2.99, "neighbours_A": {"Mo": [2.65, 2.68, 2.69, 2.69, 2.74, 2.75, 2.75, 3.02, 3.13, 3.14, 3.21, 3.21, 3.24]}, "next_atom_beyond_those_A": 3.69, "Voronoi_volume_A3": 16.2}, "nearest_atom_to_that_site_now_A": 2.56, "W_to_that_A": 2.56, "over_the_lowest_form_eV": {"r²SCAN": 1.63}}, {"form": "G", "W": {"height_A": -0.62, "neighbours_A": {"N": [2.07, 2.08, 2.17]}, "next_atom_beyond_those_A": 2.64, "Voronoi_volume_A3": 13.4, "from_the_nearest_Mo_site_A": 0.11, "Bader_charge_e": 0.77}, "emptiest_Mo_site_before_it_was_emptied": {"height_A": -2.95, "neighbours_A": {"Mo": [2.68, 2.68, 2.69, 2.73, 2.74, 2.76, 2.76, 2.92, 3.14, 3.16, 3.2, 3.24]}, "next_atom_beyond_those_A": 3.4, "Voronoi_volume_A3": 16.3}, "nearest_atom_to_that_site_now_A": 2.49, "W_to_that_A": 3.51, "over_the_lowest_form_eV": {"r²SCAN": 1.67}}], "lowest_form_over_the_lowest_state_of_W_here_eV": {"r²SCAN": 1.35, "PBEsol": 1.7, "RPBE": 1.21}, "main_hops": [{"hop": 1, "between_forms": ["D", "E"], "atoms_that_move_A": [["W", 2.82]], "W_at_the_top": {"height_A": -0.97, "neighbours_A": {"N": [1.98]}, "next_atom_beyond_those_A": 2.52, "Voronoi_volume_A3": 15.6, "Bader_charge_e": 0.55}, "top_over_its_two_ends_eV": {"r²SCAN": [2.27, 2.1]}, "top_over_the_lowest_form_eV": {"r²SCAN": 2.49}}, {"hop": 2, "between_forms": ["G", "one that isn't listed"], "atoms_that_move_A": [["Mo", 2.51]], "Mo_at_the_top": {"height_A": -1.31, "neighbours_A": {"N": [2.18, 2.57], "Mo": [2.58, 2.65, 2.84], "W": [2.73]}, "next_atom_beyond_those_A": 3.06, "Voronoi_volume_A3": 17.7, "Bader_charge_e": 0.51}, "top_over_the_lowest_form_eV": {"r²SCAN": 2.56}}, {"hop": 3, "between_forms": ["F", "G"], "atoms_that_move_A": [["Mo", 2.45]], "Mo_at_the_top": {"height_A": -2.9, "neighbours_A": {"Mo": [2.61, 2.7, 2.72, 2.8, 2.83], "W": [2.66]}, "next_atom_beyond_those_A": 3.15, "Voronoi_volume_A3": 19.6, "Bader_charge_e": 0.12}, "top_over_its_two_ends_eV": {"r²SCAN": [0.98, 0.93]}, "top_over_the_lowest_form_eV": {"r²SCAN": 2.6}}], "lowest_route_along_[-111]": {"hops_in_a_repeat": 11, "repeat_A": {"[-111]": 7.28, "[1-12]": 2.57}, "highest_hop": 3, "migration_barrier_eV": {"r²SCAN": 2.6, "RPBE": 2.4}}, "lowest_route_along_[1-12]": {"hops_in_a_repeat": 11, "repeat_A": {"[-111]": 7.28, "[1-12]": 2.57}, "highest_hop": 3, "migration_barrier_eV": {"r²SCAN": 2.6, "RPBE": 2.4}}}, {"defect": "W as an interstitial, or on a site beside an interstitial Mo atom", "not_calculated": "The learned potential put this defect's forms, and any routes that it found, over 1 eV above another's."}], "result": {"in the perfect crystal": {"carried_in_r²SCAN_by": "W in place of Mo, with one Mo vacancy", "activation_energy_eV": {"r²SCAN": 4.71, "PBEsol": 4.47, "RPBE": 4.21}}, "along [-111]": {"carried_in_r²SCAN_by": "W in place of Mo, with one Mo vacancy", "activation_energy_eV": {"r²SCAN": 3.95, "PBEsol": 4.03, "RPBE": 3.6}}, "along [1-12]": {"carried_in_r²SCAN_by": "W in place of Mo, with one Mo vacancy", "activation_energy_eV": {"r²SCAN": 3.95, "PBEsol": 4.03, "RPBE": 3.6}}, "segregation_energy_eV_negative_if_bound": {"r²SCAN": 0.01, "PBEsol": 0.0, "RPBE": 0.0}, "easiest_top_over_the_lowest_state_in_the_perfect_crystal_eV": {"r²SCAN": 3.96, "PBEsol": 4.03, "RPBE": 3.61}, "easiest_direction_less_the_perfect_crystal_eV": {"r²SCAN": -0.76, "RPBE": -0.61}, "with_the_segregation_energy_counted": {"about": "That difference plus the segregation energy is the change in the activation energy of the flux of W, while it's dilute and in equilibrium with the perfect crystal. A strongly bound one soon fills its sites, and then gains less.", "easiest_direction_less_the_perfect_crystal_eV": {"r²SCAN": -0.75, "RPBE": -0.61}}, "log10_rates": {"about": "The common logarithm of (kT/h) exp(−E/kT), per second, with that activation energy as E. The prefactor is assumed, and entropies and correlation are left out, so it may be off by a few powers of ten.", "at_100_C": {"easiest direction": {"r²SCAN": -40.5, "PBEsol": -41.5, "RPBE": -35.7, "spread": 5.8}, "perfect crystal": {"r²SCAN": -50.7, "PBEsol": -47.5, "RPBE": -44.0, "spread": 6.7}}, "at_400_C": {"easiest direction": {"r²SCAN": -16.4, "PBEsol": -17.0, "RPBE": -13.8, "spread": 3.2}, "perfect crystal": {"r²SCAN": -22.1, "PBEsol": -20.3, "RPBE": -18.4, "spread": 3.7}}}}, "structures": {"of": "W in place of Mo, with one Mo vacancy, at the interface, relaxed in r²SCAN", "cell_A": [[7.2762, 2.5725, 0.0], [-1.819, 12.8626, 0.0], [-0.2757, -3.5504, 21.373]], "interface_at_z_A": 10.69, "symbols": "Ti Ti Ti Ti Ti Ti Ti Ti Ti Ti Ti Ti Ti N N N N N N N N N N N N N Mo Mo Mo Mo Mo Mo Mo Mo Mo Mo Mo Mo Mo Mo N N N N N N N N N N N N N Ti Ti Ti Ti Ti Ti Ti Ti Ti Ti Ti Ti Ti N N N N N N N N N N N N N Ti Ti Ti Ti Ti Ti Ti Ti Ti Ti Ti Ti Ti N N N N N N N N N N N N N Mo Mo Mo Mo Mo Mo Mo Mo Mo Mo Mo Mo Mo Mo Mo Mo Mo Mo Mo Mo Mo Mo Mo Mo Mo Mo Mo Mo Mo Mo Mo Mo Mo Mo Mo Mo Mo Mo Mo Mo Mo Mo Mo Mo Mo Mo Mo Mo Mo Mo Mo Mo Mo Mo Mo Mo Mo Mo Mo Mo Mo Mo Mo Mo Mo Mo Mo W", "lowest_form_A": [[2.83, 3.33, 17.45], [4.36, 0.82, 17.39], [-0.11, 3.31, 17.48], [1.45, 0.79, 17.41], [2.94, -1.74, 17.41], [2.66, 8.5, 17.61], [5.78, 3.34, 17.44], [0.02, -1.74, 17.38], [-0.28, 8.52, 17.5], [1.27, 5.95, 17.57], [4.05, 11.1, 17.44], [5.62, 8.5, 17.55], [4.22, 5.9, 17.51], [1.36, 2.38, 18.62], [2.94, -0.0, 18.64], [5.66, 4.89, 18.73], [-0.02, -0.08, 18.58], [1.49, -2.5, 18.74], [1.12, 7.73, 18.94], [4.29, 2.44, 18.58], [5.9, 0.07, 18.74], [5.4, 10.4, 18.83], [-0.1, 4.89, 18.77], [2.53, 10.4, 18.79], [4.31, 7.5, 18.8], [2.76, 4.92, 18.72], [0.17, -1.53, 20.12], [2.06, 1.15, 20.24], [1.33, 3.85, 20.05], [0.17, 6.25, 20.3], [-0.51, 8.81, 20.2], [4.74, 1.13, 20.18], [4.04, 3.88, 20.07], [2.88, 6.5, 20.07], [2.16, 9.01, 20.38], [2.93, -1.48, 20.13], [-0.61, 1.15, 20.23], [5.77, 6.43, 20.09], [4.79, 8.9, 20.29], [3.94, 11.4, 20.16], [4.14, 12.77, 11.3], [5.6, 10.18, 11.35], [3.0, -0.04, 11.27], [2.71, 10.18, 11.34], [4.15, 7.63, 11.37], [5.68, 5.12, 11.34], [-0.19, 10.18, 11.32], [1.23, 7.6, 11.35], [2.71, 5.08, 11.34], [4.35, 2.5, 11.31], [-0.22, 5.07, 11.36], [1.39, 2.54, 11.28], [0.04, -0.07, 11.33], [5.84, 1.71, 12.44], [-1.71, 9.34, 12.57], [2.86, 1.66, 12.51], [2.63, 11.93, 12.53], [4.15, 9.35, 12.62], [5.65, 6.8, 12.58], [1.53, -0.94, 12.51], [1.23, 9.34, 12.59], [2.73, 6.77, 12.62], [4.3, 4.2, 12.47], [-0.2, 6.77, 12.62], [1.32, 4.23, 12.59], [-0.09, 1.64, 12.43], [4.39, 0.79, 13.71], [4.11, 11.06, 13.78], [1.43, 0.78, 13.72], [1.19, 11.06, 13.77], [2.69, 8.48, 13.82], [4.21, 5.92, 13.79], [0.06, -1.8, 13.73], [-0.24, 8.49, 13.8], [1.28, 5.92, 13.81], [2.83, 3.35, 13.74], [5.62, 8.5, 13.83], [-0.12, 3.35, 13.76], [5.78, 3.36, 13.72], [4.32, 2.49, 14.98], [5.88, -0.08, 14.99], [1.37, 2.47, 14.98], [2.94, -0.09, 14.98], [2.66, 10.2, 15.05], [4.17, 7.64, 15.1], [0.0, -0.08, 14.97], [-0.28, 10.2, 15.02], [1.24, 7.62, 15.1], [2.76, 5.04, 15.02], [5.59, 10.2, 15.08], [-0.17, 5.06, 15.07], [5.71, 5.06, 15.0], [2.88, 1.64, 16.18], [4.42, -0.92, 16.21], [-0.07, 1.63, 16.2], [1.48, -0.92, 16.18], [1.21, 9.35, 16.3], [2.73, 6.77, 16.34], [5.82, 1.65, 16.17], [-1.74, 9.36, 16.25], [-0.21, 6.77, 16.34], [1.32, 4.2, 16.28], [4.13, 9.35, 16.34], [5.66, 6.77, 16.3], [4.27, 4.2, 16.23], [6.91, 3.45, 1.06], [1.47, 3.44, 1.01], [0.54, 6.06, 1.01], [-0.38, 8.6, 1.11], [-1.29, 11.19, 1.12], [4.18, 3.45, 1.04], [3.26, 6.06, 0.97], [2.37, 8.62, 1.02], [1.45, 11.17, 1.13], [2.34, 0.89, 1.08], [6.0, 6.04, 0.97], [5.08, 8.64, 1.02], [4.18, 11.16, 1.11], [3.27, 13.78, 1.15], [2.34, 12.47, 3.33], [5.98, 2.19, 3.32], [5.07, 4.76, 3.28], [4.2, 7.32, 3.27], [3.28, 9.89, 3.31], [-0.39, 12.47, 3.32], [0.51, 2.19, 3.29], [-0.36, 4.75, 3.27], [6.02, 9.88, 3.3], [5.08, 12.47, 3.35], [3.24, 2.18, 3.31], [2.36, 4.76, 3.26], [1.48, 7.32, 3.29], [0.54, 9.89, 3.33], [1.44, 11.17, 5.52], [3.26, 13.77, 5.56], [4.18, 3.48, 5.5], [3.29, 6.03, 5.52], [2.37, 8.6, 5.52], [-1.3, 11.17, 5.54], [6.89, 3.47, 5.54], [6.01, 6.04, 5.52], [5.1, 8.61, 5.51], [4.17, 11.17, 5.53], [2.34, 0.89, 5.51], [1.45, 3.47, 5.5], [0.55, 6.03, 5.51], [-0.37, 8.6, 5.53], [0.52, 9.86, 7.78], [2.29, 12.42, 7.75], [2.43, 4.79, 7.74], [1.51, 7.33, 7.75], [5.03, 12.44, 7.78], [5.96, 2.19, 7.81], [5.13, 4.76, 7.8], [4.24, 7.36, 7.74], [3.28, 9.87, 7.77], [1.38, -0.44, 7.73], [0.55, 2.22, 7.76], [-0.3, 4.8, 7.73], [-1.24, 7.32, 7.76], [-0.21, 8.45, 10.04], [1.33, 11.08, 10.03], [1.47, 0.7, 10.08], [2.93, 3.28, 10.08], [1.2, 5.87, 10.05], [4.17, 11.02, 10.02], [4.15, 5.9, 10.08], [2.68, 8.44, 10.06], [-1.61, 11.06, 10.08], [4.55, 0.76, 10.03], [-0.14, 3.3, 10.09], [5.58, 8.46, 10.06], [3.25, 2.15, 7.73]], "top_of_the_easiest_route_A": [[2.83, 3.33, 17.45], [4.36, 0.82, 17.39], [-0.11, 3.31, 17.48], [1.45, 0.79, 17.41], [2.94, -1.74, 17.41], [2.66, 8.5, 17.61], [5.78, 3.34, 17.44], [0.02, -1.74, 17.38], [-0.28, 8.52, 17.5], [1.27, 5.95, 17.57], [4.05, 11.1, 17.44], [5.62, 8.5, 17.55], [4.22, 5.9, 17.51], [1.36, 2.38, 18.62], [2.94, -0.0, 18.64], [5.66, 4.89, 18.73], [-0.02, -0.08, 18.58], [1.49, -2.5, 18.74], [1.12, 7.73, 18.94], [4.29, 2.44, 18.58], [5.9, 0.07, 18.74], [5.4, 10.4, 18.83], [-0.1, 4.89, 18.77], [2.53, 10.4, 18.79], [4.31, 7.5, 18.8], [2.76, 4.92, 18.72], [0.17, -1.53, 20.12], [2.06, 1.15, 20.24], [1.33, 3.85, 20.05], [0.17, 6.25, 20.3], [-0.51, 8.81, 20.2], [4.74, 1.13, 20.18], [4.04, 3.88, 20.07], [2.88, 6.5, 20.07], [2.16, 9.01, 20.38], [2.93, -1.48, 20.13], [-0.61, 1.15, 20.23], [5.77, 6.43, 20.09], [4.79, 8.9, 20.29], [3.94, 11.4, 20.16], [4.15, 12.77, 11.29], [5.61, 10.16, 11.33], [3.06, -0.08, 11.3], [2.7, 10.17, 11.32], [4.17, 7.62, 11.33], [5.78, 5.1, 11.28], [-0.19, 10.18, 11.32], [1.25, 7.61, 11.34], [2.78, 5.07, 11.32], [4.41, 2.53, 11.3], [-0.16, 5.01, 11.29], [1.47, 2.54, 11.3], [0.1, -0.07, 11.31], [5.87, 1.65, 12.5], [-1.69, 9.32, 12.56], [2.94, 1.65, 12.54], [2.66, 11.9, 12.54], [4.17, 9.32, 12.59], [5.69, 6.77, 12.57], [1.55, -0.95, 12.53], [1.24, 9.32, 12.59], [2.75, 6.77, 12.6], [4.31, 4.24, 12.56], [-0.18, 6.75, 12.6], [1.35, 4.21, 12.57], [-0.01, 1.67, 12.53], [4.43, 0.77, 13.72], [4.13, 11.04, 13.77], [1.48, 0.78, 13.72], [1.2, 11.05, 13.76], [2.71, 8.47, 13.8], [4.24, 5.93, 13.79], [0.08, -1.81, 13.73], [-0.22, 8.47, 13.79], [1.29, 5.92, 13.8], [2.86, 3.36, 13.75], [5.64, 8.48, 13.8], [-0.09, 3.36, 13.77], [5.81, 3.36, 13.72], [4.35, 2.49, 14.98], [5.89, -0.1, 15.0], [1.4, 2.48, 14.98], [2.96, -0.09, 14.98], [2.66, 10.19, 15.04], [4.19, 7.62, 15.08], [0.02, -0.08, 14.97], [-0.27, 10.19, 15.02], [1.25, 7.62, 15.09], [2.78, 5.05, 15.02], [5.6, 10.2, 15.06], [-0.15, 5.05, 15.06], [5.73, 5.05, 15.0], [2.89, 1.64, 16.18], [4.42, -0.93, 16.22], [-0.05, 1.63, 16.2], [1.49, -0.93, 16.18], [1.21, 9.34, 16.3], [2.73, 6.77, 16.34], [5.83, 1.64, 16.18], [-1.74, 9.35, 16.25], [-0.2, 6.77, 16.34], [1.33, 4.2, 16.28], [4.13, 9.34, 16.33], [5.67, 6.77, 16.3], [4.28, 4.2, 16.23], [6.89, 3.45, 1.06], [1.45, 3.45, 1.0], [0.51, 6.07, 1.01], [-0.4, 8.61, 1.11], [-1.31, 11.2, 1.13], [4.16, 3.45, 1.04], [3.24, 6.07, 0.97], [2.35, 8.63, 1.02], [1.43, 11.18, 1.14], [2.32, 0.9, 1.08], [5.98, 6.05, 0.97], [5.06, 8.65, 1.02], [4.16, 11.17, 1.12], [3.25, 13.78, 1.15], [2.3, 12.48, 3.34], [5.93, 2.21, 3.33], [5.03, 4.76, 3.27], [4.16, 7.33, 3.26], [3.24, 9.9, 3.32], [-0.44, 12.48, 3.32], [0.47, 2.19, 3.26], [-0.4, 4.76, 3.24], [5.98, 9.9, 3.3], [5.03, 12.48, 3.36], [3.19, 2.2, 3.29], [2.32, 4.77, 3.24], [1.44, 7.33, 3.29], [0.5, 9.9, 3.34], [1.36, 11.18, 5.54], [3.13, 13.77, 5.55], [4.08, 3.48, 5.52], [3.25, 6.06, 5.49], [2.32, 8.62, 5.52], [-1.38, 11.19, 5.54], [6.82, 3.49, 5.54], [5.98, 6.04, 5.48], [5.07, 8.62, 5.52], [4.11, 11.18, 5.53], [2.23, 0.89, 5.49], [1.4, 3.5, 5.45], [0.52, 6.05, 5.51], [-0.43, 8.62, 5.53], [0.44, 9.88, 7.77], [2.18, 12.46, 7.74], [2.45, 4.86, 7.74], [1.46, 7.36, 7.73], [4.93, 12.44, 7.77], [5.74, 2.15, 7.73], [5.18, 4.82, 7.73], [4.24, 7.37, 7.71], [3.22, 9.89, 7.76], [1.22, -0.41, 7.76], [2.05, 2.29, 7.79], [-0.28, 4.69, 7.71], [-1.28, 7.33, 7.75], [-0.21, 8.44, 10.03], [1.28, 11.05, 10.03], [1.6, 0.75, 10.08], [1.29, 5.88, 10.05], [4.18, 11.02, 10.03], [4.57, 0.78, 10.0], [4.26, 5.87, 10.05], [2.69, 8.44, 10.03], [-1.6, 11.05, 10.03], [5.91, 3.32, 10.05], [-0.02, 3.3, 9.94], [5.62, 8.43, 10.03], [2.94, 3.34, 10.06]]}, "run_times": ["search for forms and paths on the learned potential PET-MAD, 20 runs (127 to 174 atoms): 1 to 3,818 s each on 8 vCPUs (AMD EPYC, AMD EPYC 9755, Intel Xeon).", "search for forms and paths on the learned potential PET-MAD, 2 runs (173 to 175 atoms): 5,479 to 16,017 s each on 16 vCPUs (AMD EPYC 9755).", "force constants on the learned potential PET-MAD, from which DFT's optimiser starts, 17 runs (173 to 174 atoms): 56 to 567 s each on 8 vCPUs (AMD EPYC 9755).", "r²SCAN relaxations of forms, paths and saddles in the DFT code, 19 runs (173 to 174 atoms): 13 to 260 s each on one H100.", "r²SCAN single point, with a search for lower electronic states, in the DFT code, 15 runs (127 to 174 atoms): 34 to 67 s each on one H100.", "PBEsol stresses of the perfect crystal, for its lattice, in the DFT code (1 atoms): 5 s on 16 vCPUs (AMD EPYC).", "PBEsol single point, with a search for lower electronic states, in the DFT code, 9 runs (127 to 174 atoms): 28 to 46 s each on one H100.", "RPBE stresses of the perfect crystal, for its lattice, in the DFT code (1 atoms): 4 s on 16 vCPUs (AMD EPYC).", "RPBE single point, with a search for lower electronic states, in the DFT code, 9 runs (127 to 174 atoms): 19 to 48 s each on one H100.", "r²SCAN single point, with a search for lower electronic states, in the DFT code (174 atoms): 44 s on one H200.", "PBEsol single point, with a search for lower electronic states, in the DFT code (174 atoms): 28 s on one H200.", "RPBE single point, with a search for lower electronic states, in the DFT code (174 atoms): 24 s on one H200.", "r²SCAN relaxations of forms, paths and saddles in the DFT code, 7 runs (127 to 128 atoms): 335 to 936 s each on 8 vCPUs (AMD EPYC, Intel Xeon).", "r²SCAN single point, with a search for lower electronic states, in the DFT code (128 atoms): 387 s on 16 vCPUs (AMD EPYC).", "PBEsol single point, with a search for lower electronic states, in the DFT code (128 atoms): 217 s on 16 vCPUs (AMD EPYC).", "RPBE single point, with a search for lower electronic states, in the DFT code (128 atoms): 160 s on 16 vCPUs (AMD EPYC)."]}